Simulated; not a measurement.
{"formula": "CaPd6In", "space_group": "P-6m2", "property": "Bader charges", "method": {"name": "r²SCAN, with Bader's analysis of the density", "program": "our DFT code", "known_error": "In our tests on over 100 crystals, our DFT code's and VASP's mean charges of an element differed by 0.01 e in the median, and by about 0.3 e at most, in perchlorates, where our DFT code's match a calculation with all the electrons."}, "notes": ["A Bader charge is not an oxidation state: in a salt it's usually smaller, and in an alloy it also counts how the atoms share the space.", "Our own script averages the atoms' charges, and gives any maximum of the density on a bond between two like atoms of a non-metal or metalloid to those atoms.", "Electrons between the atoms, as in an electride, count as an atom's unless the density has a maximum there."], "values": {"mean_charges_e": {"Ca": 1.32, "Pd": -0.35, "In": 0.8}, "mean_basin_volumes_Å3": {"Ca": 11.2, "Pd": 17.6, "In": 15.3}}, "structure": {"cell": {"a": 5.76, "c": 4.608}, "sites": [["Ca", "1a", 0, 0, 0], ["Pd", "3j", 0.5005, 0.4995, 0], ["Pd", "3k", 0.8277, 0.1723, 0.5], ["In", "1d", "1/3", "2/3", 0.5]], "relaxed_in": "r²SCAN", "starting_structure": "a calculated one from the Alexandria database"}, "ground_state": {"method": "r²SCAN", "program": "our DFT code", "energy_above_hull_meV_per_atom": 52, "magnetic_order": "none"}, "run_times": {"this_property": ["Our DFT code, r²SCAN single point with Bader charges (8 atoms, 891 k-points): 30 s on 4 vCPUs (AMD EPYC)."]}}